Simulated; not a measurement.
{"formula": "In4As3P", "space_group": "Pmm2", "property": "infrared spectrum", "method": {"name": "r²SCAN+rVV10, from the harmonic vibrations at Γ and the Born charges, with the response to a field in r²SCAN", "program": "dft", "known_error": "In our tests of r²SCAN on 200 measured infrared and Raman lines of 41 crystals, half of the frequencies were within 1.6% and nine in ten within 7%, soft ones worst, but no intensity was compared with a measurement."}, "notes": ["By symmetry, the optical modes are 2A2, seen in Raman spectra alone; and 7A1 + 5B1 + 7B2, seen in both Raman and infrared spectra.", "The lines are at their harmonic, transverse frequencies. Stability away from Γ wasn't calculated. Only some are described one by one, mostly the strongest. Intensities are areas, averaged over directions and for a mole of the formula as it's written. A relative one has the largest as 100. Brackets give the direction of the field that is absorbed. Only the main shares of the kinetic energy are given. A line with no motion named may still stretch bonds."], "caution": "Some of these results are doubtful; see the notes after them.", "structure": {"cell": {"a": 4.264, "b": 8.531, "c": 6.032}, "sites": [["In", "1a", 0, 0, 0], ["In", "1b", 0, 0.5, 0.0153], ["In", "2h", 0.5, 0.2559, 0.4997], ["As", "1c", 0.5, 0, 0.2544], ["As", "2g", 0, 0.2536, 0.7538], ["P", "1d", 0.5, 0.5, 0.2533]], "relaxed_in": "r²SCAN+rVV10", "starting_structure": "a calculated one from the Materials Project"}, "values": {"infrared_active_lines": 19, "strongest_line_cm-1": 217, "its_intensity_km_per_mol": 357, "total_intensity_km_per_mol": 2185, "highest_polar_longitudinal_frequency_cm-1": 323, "lines": [{"frequency_cm-1": 50, "symmetry": "B1 (∥ a)", "relative_intensity": 0, "raman_active": true, "kinetic_energy": "In 68%, As 31%"}, {"frequency_cm-1": 212, "symmetry": "A1 (∥ c)", "relative_intensity": 88, "raman_active": true, "kinetic_energy": "As 72%, In 27%", "motion": "stretches In–As"}, {"frequency_cm-1": 215, "symmetry": "B1 (∥ a)", "relative_intensity": 67, "raman_active": true, "kinetic_energy": "As 64%, In 36%", "motion": "stretches In–As"}, {"frequency_cm-1": 217, "symmetry": "B2 (∥ b)", "relative_intensity": 100, "raman_active": true, "kinetic_energy": "As 64%, In 36%", "motion": "stretches In–As"}, {"frequency_cm-1": 217, "symmetry": "B1 (∥ a)", "relative_intensity": 52, "raman_active": true, "kinetic_energy": "As 66%, In 34%", "motion": "stretches In–As"}, {"frequency_cm-1": 224, "symmetry": "B2 (∥ b)", "relative_intensity": 14, "raman_active": true, "kinetic_energy": "As 71%, In 28%", "motion": "stretches In–As"}, {"frequency_cm-1": 224, "symmetry": "A1 (∥ c)", "relative_intensity": 34, "raman_active": true, "kinetic_energy": "As 70%, In 28%", "motion": "stretches In–As"}, {"frequency_cm-1": 300, "symmetry": "B1 (∥ a)", "relative_intensity": 84, "raman_active": true, "kinetic_energy": "P 84%, In 16%", "motion": "stretches In–P"}, {"frequency_cm-1": 308, "symmetry": "A1 (∥ c)", "relative_intensity": 79, "raman_active": true, "kinetic_energy": "P 88%", "motion": "stretches In–P"}, {"frequency_cm-1": 312, "symmetry": "B2 (∥ b)", "relative_intensity": 81, "raman_active": true, "kinetic_energy": "P 86%", "motion": "stretches In–P"}], "all_absorbing_lines_cm-1": [50, 54, 59, 75, 76, 128, 130, 172, 202, 208, 212, 215, 217, 217, 224, 224, 300, 308, 312], "their_relative_intensities": [0, 0, 0, 0, 0, 0, 0, 0, 1, 11, 88, 67, 100, 52, 14, 34, 84, 79, 81]}, "ground_state": {"method": "r²SCAN+rVV10", "program": "dft", "energy_above_hull_meV_per_atom": 2, "magnetic_order": "none"}, "notes_on_the_results": {"notes": ["The second strongest line, at 212 cm⁻¹, is 88% as strong as the strongest, so a small error could make them change places.", "The Born charges, as means over directions and each element's atoms, are 2.59 for In, −2.49 for As and −2.87 for P.", "The remaining notes are on the crystal's structure and ground state.", "In r²SCAN+rVV10, a gap as narrow as this crystal's is often half the real one, or less."]}, "run_times": {"this_property": ["r²SCAN+rVV10 finite-difference Γ-point phonons with their ground state (8 atoms, 180 k-points): 2.3 min on 16 vCPUs (AMD EPYC).", "r²SCAN DFPT permittivity and Born charges with their ground state (8 atoms, 180 k-points, 2,520-point k-mesh for the field's response in a reduced basis): 3.6 min on 16 vCPUs (AMD EPYC).", "Together these used 94 vCPU-minutes."]}}